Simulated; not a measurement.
{"formula": "NbFePd4", "space_group": "Cmmm", "property": "magnetic moments under pressure", "method": {"name": "r²SCAN, from cells of slightly less and more volume with the shape and atoms relaxed, at 0 K", "program": "dft", "known_error": "In our tests of r²SCAN on three strongly magnetic metals, the net moment's fall with pressure was within 12% of the measured one in two of them, but three times too small in YFe₂, and in 29 crystals whose d ln m/d ln V was 1 or more, another meta-GGA found no magnetic order in half, and typically differed by a factor of two in the rest."}, "notes": ["The remaining notes are on the crystal's structure and ground state.", "r²SCAN puts the magnetic metals Cr, Fe and Co too low in energy beside many of their compounds, so one that has been made can seem unstable, most of all where that element is among its competing phases.", "r²SCAN can give a metal moments that are too large, or that the real one lacks, and can choose the wrong order."], "caution": "The crystal's structure or ground state is in some doubt; see the notes after the results.", "values": {"log_moment_slope_with_log_volume": 0.58, "hydrostatic_bulk_modulus_GPa": 180}, "structure": {"cell": {"a": 3.91, "b": 11.603, "c": 3.941}, "sites": [["Nb", "2a", 0, 0, 0], ["Fe", "2c", 0.5, 0, 0.5], ["Pd", "4i", 0, 0.3416, 0], ["Pd", "4j", 0, 0.1614, 0.5]], "relaxed_in": "r²SCAN", "starting_structure": "a calculated one from the Alexandria database"}, "ground_state": {"method": "r²SCAN", "program": "dft", "energy_above_hull_meV_per_atom": 68, "magnetic_order": "ferromagnetic", "kind_of_order_is_decided_in_this_method": false}, "notes_on_the_results": {"notes": ["With 2% less and more volume (steps of 0.02 in ln V), and the shape and atoms relaxed, in the same magnetic order, the pressure changes by +3.79 and −3.40 GPa, which is a bulk modulus of 180 GPa. Each 1% of volume changes a by 0.34%, b by 0.29% and c by 0.37%.", "The integral of the spin density's size, which is 0.69 μB per atom, changes by −1.20% when squeezed and by +1.14% when stretched, so d ln m/d ln V is 0.58. The net moment changes by −0.019 and +0.017 μB per formula unit.", "The remaining notes are on the crystal's structure and ground state.", "The magnetic order is undecided, since the lowest states are too close to rank with confidence."]}, "run_times": {"this_property": ["r²SCAN relaxation in a fixed cell, 6 runs (6 atoms, 972 k-points, spin-polarised): from 12 s (2 steps) to 61 s (3 steps) on 16 vCPUs, summing to 3.7 min."]}}